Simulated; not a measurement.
{"formula": "Ti4Ru3Zn", "space_group": "Pmmm", "property": "electric field gradients and quadrupole couplings", "method": {"name": "r²SCAN", "program": "dft", "known_error": "In our tests on 74 crystals, 83 quadrupole couplings of various elements lay typically 10% from the measured ones, and within 25% four times in five, though small ones can be far off."}, "notes": ["The gradients are for atoms at rest. Vzz is the tensor's principal value of largest size. A coupling is the size of eQVzz/h, for the isotope's tabulated quadrupole moment Q (Stone, IAEA, INDC(NDS)-0833, 2021). A site's number counts its element's sites in the structure's order."], "caution": "Some of these results are doubtful; see the notes after them.", "structure": {"cell": {"a": 3.082, "b": 4.349, "c": 8.712}, "sites": [["Ti", "1a", 0, 0, 0], ["Ti", "1c", 0, 0, 0.5], ["Ti", "2r", 0, 0.5, 0.2459], ["Ru", "1f", 0.5, 0.5, 0], ["Ru", "2s", 0.5, 0, 0.2507], ["Zn", "1h", 0.5, 0.5, 0.5]], "relaxed_in": "r²SCAN", "starting_structure": "a calculated one from the Alexandria database"}, "values": {"sites": {"Ti1": {"Vzz_1e21_V_per_m2": 0.32, "asymmetry": 0.12, "isotope": "49Ti", "quadrupole_coupling_size_MHz": 1.9, "highest_NQR_line_MHz": 0.406}, "Ti2": {"Vzz_1e21_V_per_m2": 3.43, "asymmetry": 0.87, "isotope": "49Ti", "quadrupole_coupling_size_MHz": 20.5, "highest_NQR_line_MHz": 4.03}, "Ti3": {"Vzz_1e21_V_per_m2": -1.58, "asymmetry": 0.76, "isotope": "49Ti", "quadrupole_coupling_size_MHz": 9.46, "highest_NQR_line_MHz": 1.9}, "Ru1": {"Vzz_1e21_V_per_m2": null}, "Ru2": {"Vzz_1e21_V_per_m2": 0.74, "asymmetry": 0.77, "isotope": "101Ru", "quadrupole_coupling_size_MHz": 8.24, "highest_NQR_line_MHz": 2.27}, "Zn": {"Vzz_1e21_V_per_m2": -0.76, "asymmetry": 0.05, "Vzz_axis": "along a", "isotope": "67Zn", "quadrupole_coupling_size_MHz": 2.23, "highest_NQR_line_MHz": 0.67}}}, "ground_state": {"method": "r²SCAN", "program": "dft", "energy_above_hull_meV_per_atom": 31, "magnetic_order": "none"}, "notes_on_the_results": {"notes": ["In 10²¹ V/m², Vzz comes out as +0.09 (asymmetry 0.69) at Ru1. That isn't given as a value, since it changes much with the k-points.", "At Ti1, Ti2, Ti3 and Ru2, a coarser mesh of k-points may change the gradient by up to a quarter, or by 0.04 × 10²¹ V/m² where it is small.", "Where the asymmetry is near 1, Vzz's sign and axis say little."]}, "run_times": {"this_property": ["r²SCAN single point with electric field gradients, 2 runs (8 atoms): 13 s (1,584 k-points) and 31 s (3,328 k-points) on 16 vCPUs (Intel Xeon)."]}}